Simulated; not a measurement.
{"formula": "LuTaO4", "space_group": "P2/c", "property": "shifts of the vibrations at Γ with pressure", "method": {"name": "harmonic modes at Γ, from force constants by perturbation theory in r²SCAN, in cells with 2% less and more volume, with the shape and atoms relaxed", "program": "The DFT code, with our own scripts for the modes and their slopes", "known_error": "In our tests on 14 insulators without moments, half of 62 measured slopes, all under 10 cm⁻¹ per GPa, were met within 0.4, and nine in ten within 1.1."}, "notes": ["A Grüneisen parameter is −d ln ν/d ln V, and a slope is that times the frequency over the bulk modulus, both at zero pressure and 0 K.", "In our tests, two codes' Grüneisen parameters differed by up to 0.15 for lines above 170 cm⁻¹, and mostly by up to 0.4 for those from 90 to 150, and none under 90 was compared. For a line near 90 cm⁻¹ that pressure softens fast, they were −5.9 and −4.4.", "Polar modes are taken at their transverse frequencies.", "The cell's angles change too, so the axes' changes needn't add up to the volume's.", "The values leave out spin–orbit coupling.", "The remaining notes are on the crystal's structure and ground state.", "In a wide-gap oxide of Ti, V, Nb, Ta, Mo or W, the gap in r²SCAN is typically 0 to 15% below the measured edge of absorption, by our tests.", "With spin–orbit coupling a gap in r²SCAN is usually too narrow, so it needn't be nearer the real one than the gap without."], "structure": {"cell": {"a": 5.054, "b": 5.428, "c": 5.232, "beta": 96.04}, "sites": [["Lu", "2e", 0, 0.2309, 0.25], ["Ta", "2f", 0.5, 0.6967, 0.25], ["O", "4g", 0.2476, 0.0833, 0.595], ["O", "4g", 0.267, 0.4326, -0.0008]], "relaxed_in": "r²SCAN", "starting_structure": "a calculated one from the Materials Project"}, "values": {"highest_mode_slope_cm-1_per_GPa": 2.8, "highest_mode_gruneisen_parameter": 0.4, "least_gruneisen_parameter_of_modes_from_50_cm-1": null, "modes": [{"frequency_cm-1": 93, "symmetry": "Ag", "allowed_in": "Raman", "gruneisen_parameter": null, "slope_cm-1_per_GPa": null, "kinetic_energy_and_motion": "Lu 55%, Ta 30%, O 16%"}, {"frequency_cm-1": 98, "symmetry": "Bg", "allowed_in": "Raman", "gruneisen_parameter": 5.2, "slope_cm-1_per_GPa": 4.5, "kinetic_energy_and_motion": "Lu 74%, Ta 20%"}, {"frequency_cm-1": 109, "symmetry": "Bu", "allowed_in": "infrared", "gruneisen_parameter": 15.3, "slope_cm-1_per_GPa": 14.6, "kinetic_energy_and_motion": "O 52%, Lu 35%"}, {"frequency_cm-1": 122, "symmetry": "Bg", "allowed_in": "Raman", "gruneisen_parameter": 0.6, "slope_cm-1_per_GPa": 0.7, "kinetic_energy_and_motion": "Lu 87%"}, {"frequency_cm-1": 127, "symmetry": "Au", "allowed_in": "infrared", "gruneisen_parameter": null, "slope_cm-1_per_GPa": null, "kinetic_energy_and_motion": "Lu 55%, Ta 39%"}, {"frequency_cm-1": 141, "symmetry": "Bg", "allowed_in": "Raman", "gruneisen_parameter": 2.2, "slope_cm-1_per_GPa": 2.7, "kinetic_energy_and_motion": "Ta 72%, Lu 18%"}, {"frequency_cm-1": 152, "symmetry": "Bu", "allowed_in": "infrared", "gruneisen_parameter": 0.0, "slope_cm-1_per_GPa": -0.1, "kinetic_energy_and_motion": "Lu 50%, Ta 41%"}, {"frequency_cm-1": 180, "symmetry": "Bg", "allowed_in": "Raman", "gruneisen_parameter": 0.79, "slope_cm-1_per_GPa": 1.2, "kinetic_energy_and_motion": "Ta 52%, O 45%"}, {"frequency_cm-1": 183, "symmetry": "Ag", "allowed_in": "Raman", "gruneisen_parameter": null, "slope_cm-1_per_GPa": null, "kinetic_energy_and_motion": "Lu 43%, O 35%, Ta 22%"}, {"frequency_cm-1": 194, "symmetry": "Bu", "allowed_in": "infrared", "gruneisen_parameter": -2.54, "slope_cm-1_per_GPa": -4.3, "kinetic_energy_and_motion": "O 92%"}, {"frequency_cm-1": 212, "symmetry": "Ag", "allowed_in": "Raman", "gruneisen_parameter": null, "slope_cm-1_per_GPa": null, "kinetic_energy_and_motion": "O 67%, Ta 32%"}, {"frequency_cm-1": 260, "symmetry": "Bu", "allowed_in": "infrared", "gruneisen_parameter": null, "slope_cm-1_per_GPa": null, "kinetic_energy_and_motion": "O 50%, Ta 26%, Lu 23%"}, {"frequency_cm-1": 272, "symmetry": "Au", "allowed_in": "infrared", "gruneisen_parameter": -2.14, "slope_cm-1_per_GPa": -5.1, "kinetic_energy_and_motion": "O 95%"}, {"frequency_cm-1": 284, "symmetry": "Ag", "allowed_in": "Raman", "gruneisen_parameter": null, "slope_cm-1_per_GPa": null, "kinetic_energy_and_motion": "O 89%"}, {"frequency_cm-1": 284, "symmetry": "Bg", "allowed_in": "Raman", "gruneisen_parameter": 1.27, "slope_cm-1_per_GPa": 3.2, "kinetic_energy_and_motion": "O 49%, Ta 34%, Lu 17%"}, {"frequency_cm-1": 306, "symmetry": "Bu", "allowed_in": "infrared", "gruneisen_parameter": null, "slope_cm-1_per_GPa": null, "kinetic_energy_and_motion": "O 88%; stretches Ta–O"}, {"frequency_cm-1": 311, "symmetry": "Au", "allowed_in": "infrared", "gruneisen_parameter": null, "slope_cm-1_per_GPa": null, "kinetic_energy_and_motion": "O 95%"}, {"frequency_cm-1": 349, "symmetry": "Bg", "allowed_in": "Raman", "gruneisen_parameter": 3.11, "slope_cm-1_per_GPa": 9.5, "kinetic_energy_and_motion": "O 99%"}, {"frequency_cm-1": 388, "symmetry": "Au", "allowed_in": "infrared", "gruneisen_parameter": null, "slope_cm-1_per_GPa": null, "kinetic_energy_and_motion": "O 93%"}, {"frequency_cm-1": 423, "symmetry": "Ag", "allowed_in": "Raman", "gruneisen_parameter": -0.01, "slope_cm-1_per_GPa": 0.0, "kinetic_energy_and_motion": "O 99%"}, {"frequency_cm-1": 423, "symmetry": "Bu", "allowed_in": "infrared", "gruneisen_parameter": null, "slope_cm-1_per_GPa": null, "kinetic_energy_and_motion": "O 96%"}, {"frequency_cm-1": 429, "symmetry": "Bg", "allowed_in": "Raman", "gruneisen_parameter": 1.75, "slope_cm-1_per_GPa": 6.6, "kinetic_energy_and_motion": "O 99%"}, {"frequency_cm-1": 514, "symmetry": "Bg", "allowed_in": "Raman", "gruneisen_parameter": 0.34, "slope_cm-1_per_GPa": 1.5, "kinetic_energy_and_motion": "O 99%; stretches Ta–O"}, {"frequency_cm-1": 514, "symmetry": "Ag", "allowed_in": "Raman", "gruneisen_parameter": null, "slope_cm-1_per_GPa": null, "kinetic_energy_and_motion": "O 100%; stretches Ta–O"}, {"frequency_cm-1": 535, "symmetry": "Bu", "allowed_in": "infrared", "gruneisen_parameter": 1.44, "slope_cm-1_per_GPa": 6.8, "kinetic_energy_and_motion": "O 90%; stretches Ta–O"}, {"frequency_cm-1": 549, "symmetry": "Au", "allowed_in": "infrared", "gruneisen_parameter": 1.01, "slope_cm-1_per_GPa": 4.8, "kinetic_energy_and_motion": "O 99%"}, {"frequency_cm-1": 623, "symmetry": "Au", "allowed_in": "infrared", "gruneisen_parameter": 0.75, "slope_cm-1_per_GPa": 4.1, "kinetic_energy_and_motion": "O 97%; stretches Ta–O"}, {"frequency_cm-1": 657, "symmetry": "Bu", "allowed_in": "infrared", "gruneisen_parameter": 1.03, "slope_cm-1_per_GPa": 6.0, "kinetic_energy_and_motion": "O 92%; stretches Ta–O"}, {"frequency_cm-1": 670, "symmetry": "Bg", "allowed_in": "Raman", "gruneisen_parameter": 0.85, "slope_cm-1_per_GPa": 5.0, "kinetic_energy_and_motion": "O 98%; stretches Ta–O"}, {"frequency_cm-1": 672, "symmetry": "Ag", "allowed_in": "Raman", "gruneisen_parameter": 0.95, "slope_cm-1_per_GPa": 5.6, "kinetic_energy_and_motion": "O 97%; stretches Ta–O"}, {"frequency_cm-1": 704, "symmetry": "Bg", "allowed_in": "Raman", "gruneisen_parameter": 1.09, "slope_cm-1_per_GPa": 6.7, "kinetic_energy_and_motion": "O 95%; stretches Ta–O"}, {"frequency_cm-1": 799, "symmetry": "Au", "allowed_in": "infrared", "gruneisen_parameter": 0.65, "slope_cm-1_per_GPa": 4.6, "kinetic_energy_and_motion": "O 100%; stretches Ta–O"}, {"frequency_cm-1": 821, "symmetry": "Ag", "allowed_in": "Raman", "gruneisen_parameter": 0.4, "slope_cm-1_per_GPa": 2.8, "kinetic_energy_and_motion": "O 98%; stretches Ta–O"}], "bulk_modulus_GPa": 114, "percent_change_of_axes_for_1_percent_of_volume": {"a": 0.12, "b": 0.77, "c": 0.09}}, "ground_state": {"method": "r²SCAN", "program": "dft", "energy_above_hull_meV_per_atom": 0, "magnetic_order": "none"}, "notes_on_the_results": {"notes": ["The lines at 93, 127, 183, 212, 260, 284, 306, 311, 388, 423 and 514 cm⁻¹ move too unevenly on the two sides to have a single slope. Squeezing and stretching give Grüneisen parameters of 9.48 and 5.19 at 93 cm⁻¹; 4.07 and 2.18 at 127 cm⁻¹; −0.78 and −1.79 at 183 cm⁻¹; 2.86 and −0.30 at 212 cm⁻¹; 0.55 and −0.14 at 260 cm⁻¹; 0.90 and −0.27 at 284 cm⁻¹; 0.55 and −0.20 at 306 cm⁻¹; 1.86 and 0.98 at 311 cm⁻¹; 0.91 and 0.46 at 388 cm⁻¹; 0.20 and −0.27 at 423 cm⁻¹; 0.17 and −0.18 at 514 cm⁻¹. Any other figure for such a line is the mean of the two sides', and counts as no value.", "A separate calculation of its harmonic spectrum, by frozen waves, found no imaginary mode at its own wavevectors."]}, "run_times": {"this_property": ["r²SCAN relaxation in a fixed cell, 9 runs (12 atoms, 280 k-points): from 7 s (1 step) to 2.1 min (7 steps) on 16 vCPUs, summing to 8.2 min.", "r²SCAN DFPT Γ-point phonons with their ground state, 3 runs (12 atoms, 72 k-points): 1.7 to 2.7 min each on 16 vCPUs (AMD EPYC), summing to 7.1 min.", "Together these used 4.1 vCPU-hours."]}}